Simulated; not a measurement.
{"formula": "Rb2NaTiF6", "space_group": "Immm", "property": "effective masses", "method": {"name": "r²SCAN+U without spin–orbit coupling or phonons, as the bare bands' conductivity masses, averaged over each edge's carriers at 300 K", "program": "The DFT code and BoltzTraP2 26.3.1"}, "notes": ["A carrier's mass is the harmonic mean over directions.", "The distance to the next band is the least at one k-point, among the states within 0.1 eV of the edge.", "A density-of-states mass is that of one band with both spins which would hold as many carriers.", "The moments are held in their order, which a real crystal may have lost at 300 K. Another order, even of nearly the same energy, can halve or double a heavy mass.", "Values are capped at 50 mₑ. A heavier mass is only rough, and the interpolation's noise can make it far too light.", "These masses can depend strongly on the U, and with the same U two codes differed by a quarter in one of our tests. Real carriers in such a crystal may hop as small polarons, which are left out.", "Coordinates of k are in the reciprocal axes of the conventional cell.", "The remaining notes are on the crystal's structure and ground state.", "In our tests on five chlorides and bromides, the gap in r²SCAN with a U was up to 1.5 eV too narrow. We have tested no fluoride, whose gap may be several eV too narrow.", "r²SCAN+U can choose the wrong magnetic order, or give one to a crystal that really has none.", "A U can give moments to a compound with one d electron that really has none, as it does the metal SrVO₃, and VO₂, whose ions really pair.", "With a U, an order of the d orbitals can distort a crystal far more than it really does."], "caution": "Some of these results are doubtful; see the notes after them.", "values": {"electron_mass_mₑ": 26, "electron_masses_by_direction_mₑ": {"along a": 16, "along b": 27, "along c": "over 50"}, "electron_density_of_states_mass_mₑ": 17, "effective_density_of_conduction_states_at_300_K_per_cm3": 1.8e+21, "conduction_bottom_at": "zone-boundary point k = (0, 0, 1)", "distance_to_the_next_conduction_band_of_its_spin_eV": 0.0, "distance_to_the_conduction_bottom_of_the_other_spin_eV": 0.62, "hole_mass_mₑ": 35, "hole_masses_by_direction_mₑ": {"along c": 24, "along a": 43, "along b": "over 50"}, "hole_density_of_states_mass_mₑ": 11, "effective_density_of_valence_states_at_300_K_per_cm3": 9.1e+20, "valence_top_at": "zone-boundary point k = (0, 0, 1)", "distance_to_the_next_valence_band_of_its_spin_eV": "over 3", "distance_to_the_valence_top_of_the_other_spin_eV": "over 3"}, "structure": {"cell": {"a": 5.943, "b": 6.047, "c": 8.558}, "sites": [["Rb", "4i", 0, 0, 0.2512], ["Na", "2b", 0, 0.5, 0.5], ["Ti", "2d", 0.5, 0, 0.5], ["F", "4j", 0.5, 0, 0.2653], ["F", "8n", 0.2294, 0.2649, 0]], "relaxed_in": "r²SCAN+U (U = 1.4 eV on Ti)", "starting_structure": "a calculated one from the Materials Project"}, "ground_state": {"method": "r²SCAN+U", "program": "dft", "energy_above_hull_meV_per_atom": 0, "magnetic_order": "ferromagnetic", "kind_of_order_is_decided_in_this_method": false}, "notes_on_the_results": {"notes": ["Electrons, whose edge lies at the zone-boundary point k = (0, 0, 1): 15.8 mₑ along a, 27.1 along b and 69 along c, with a harmonic mean of 26.1. Their density-of-states mass, that of one band with both spins which would hold as many carriers as all their valleys do, is 17.0 mₑ. At the edge's own wavevector, the next band of its spin lies 0.13 eV higher. Among the states within 0.1 eV of the edge, that vertical distance falls to zero. The other spin's edge lies about 0.62 eV higher.", "Holes, whose edge lies at the zone-boundary point k = (0, 0, 1): 23.9 mₑ along c, 43.0 along a and 51 along b, with a harmonic mean of 35.4. Their density-of-states mass, that of one band with both spins which would hold as many carriers as all their valleys do, is 10.9 mₑ. At the edge's own wavevector, the next band of its spin lies 4.73 eV lower. Among the states within 0.1 eV of the edge, that vertical distance falls to about 4.51 eV. The other spin's edge lies about 4.55 eV lower.", "The remaining notes are on the crystal's structure and ground state.", "The crystal's relaxation began in space group Fm-3m with 10 atoms in the primitive cell, and didn't keep that symmetry.", "The magnetic order is undecided, since the lowest states are too close to rank with confidence.", "The gap depends on the order: in r²SCAN+U and on the same k-points, another state, with opposed spins and no net moment, has a gap that is 0.05 eV wider."], "on_the_method": {"known_error": "We have no test on magnets or on bands as narrow as its electrons' and holes', whose masses depend strongly on the functional and the U, and whose real carriers often hop as small polarons."}}, "run_times": {"this_property": ["r²SCAN+U single point with band energies, 4 runs (10 atoms, 288 k-points, spin-polarised): from 9 s (bands at 64 k-points) to 25 s (bands at 320 k-points) on 16 vCPUs (AMD EPYC), summing to 64 s.", "BoltzTraP2, band interpolation and Boltzmann transport (10 atoms, 3 bands, 68 irreducible k-points): 6 s on 4 vCPUs (AMD EPYC).", "Together these used 17 vCPU-minutes."]}}